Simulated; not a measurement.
{"formula": "Zn2InRuO6", "space_group": "C2/c", "property": "refractive index and optical absorption", "method": {"name": "r²SCAN by independent particles, moved to HSE06's gap, without excitons, local fields, phonons or spin–orbit coupling", "program": "dft", "known_error": "We have no test on magnets, and in our tests on 54 other crystals with direct gaps over 1.2 eV, it missed the refractive index measured below the gap by 3% on average."}, "notes": ["Spin–orbit coupling, which is left out, may change the gap and this spectrum.", "The onsets share the error of HSE06's gap. In our one test on a magnet of a 4d or 5d metal HSE06's gap was about 2 eV wider than the measured one, and in 44 magnetic insulators of 3d metals it missed by 0.7 eV on average.", "The remaining notes are on the crystal's structure and ground state.", "A non-collinear magnetic order, of which none was calculated, may be lower.", "r²SCAN can choose the wrong magnetic order, or give one to a crystal that really has none."], "caution": "Some of these results are doubtful; see the notes after them.", "structure": {"cell": {"a": 9.605, "b": 9.169, "c": 5.449, "beta": 97.62}, "sites": [["Zn", "8f", 0.1819, 0.0942, 0.302], ["In", "4e", 0, 0.4104, 0.25], ["Ru", "4e", 0, 0.773, 0.25], ["O", "8f", 0.1059, 0.2443, 0.0764], ["O", "8f", 0.1126, 0.401, 0.6264], ["O", "8f", 0.1248, 0.0905, 0.6365]], "relaxed_in": "r²SCAN", "starting_structure": "a calculated one from the Alexandria database"}, "values": {"refractive_index_at_long_wavelengths": 2.33, "electronic_permittivity": 5.43, "refractive_index_at_589_nm": 2.55, "refractive_index_at_589_nm_by_polarisation": {"at 25° from a": 2.42, "at 26° from b": 2.43, "at 8° from c": 2.78}, "birefringence_at_long_wavelengths": 0.221, "birefringence_at_589_nm": 0.356, "abbe_number": null, "onset_of_direct_absorption_at_1_per_μm_eV": 2.44, "onset_above_band_gap_eV": 0.05, "onset_of_direct_absorption_at_10_per_μm_eV": 2.85, "direct_absorption_at_589_nm_per_μm": 0, "efficiency_of_an_ideal_solar_cell_0.5_μm_thick_by_direct_absorption_percent": 13.1}, "ground_state": {"method": "r²SCAN", "program": "dft", "energy_above_hull_meV_per_atom": 24, "magnetic_order": "antiferromagnetic"}, "notes_on_the_results": {"notes": ["Every transition is moved up by 1.32 eV, which makes the least direct gap 2.42 eV, as in HSE06. The band gap in HSE06 is 2.39 eV, and without phonons nothing is absorbed between the two.", "The transition across r²SCAN's least direct gap is weak: its Kane energy 2|p|²/m is 0.06 eV, as a mean over polarisations. No transition at that point up to 3.0 eV higher has a mean Kane energy of 1 eV.", "Some polarisation reaches 1 per μm at 2.42 eV, and at 2.59 eV all of them do, a spread of 0.17 eV. The first polarisation lies at 32° from c and the last at 40° from b, 88° apart.", "Up to 9 eV, the mean ε₂, smoothed by 0.1 eV, has peaks of 4.3 at 3.1 eV, 4.8 at 3.9 eV and 5.3 at 6.9 eV.", "The mean index rises by 0.3418 from 656 to 486 nm, for an Abbe number of 4.5, which doesn't count, since the crystal absorbs at or near those wavelengths.", "Sunlight (AM1.5G) offers 7.6 mA/cm² above the band gap of 2.39 eV, of which a film 500 nm thick on a mirror, with no reflection at its front, absorbs 6.8. With only the radiative loss of a perfect absorber with that gap, a film's efficiency would be 13.1%. That is as uncertain as the absorption near the edge.", "The shift exceeds the gap that it corrects, so the strength of the absorption near the edge is uncertain. Where that absorption is strong, the index is uncertain too, even at long wavelengths. In a magnet one shift for all transitions is crude, and those within an ion's own shell, which colour many such crystals, are missing. Its magnetic order, with its orbitals, has less symmetry than the given structure, and so adds to any difference between polarisations. Domains, or warmth, would average that part out.", "The remaining notes are on the crystal's structure and ground state.", "Without a U, the gap in r²SCAN of a compound with moments on an open d shell can be several times too narrow.", "The ground state leaves out spin–orbit coupling, which is strong on Ru, and can change or remove the moments, and with them the order and any gap."]}, "run_times": {"this_property": ["HSE06 single point with band energies (40 atoms, 18 k-points, bands at 9 k-points, spin-polarised): 76 s on 32 vCPUs (AMD EPYC).", "r²SCAN single point with independent-particle optics (40 atoms, 90 k-points, 306 bands, k·p interpolation between the k-points, spin-polarised): 4.3 min on 16 vCPUs (AMD EPYC).", "r²SCAN single point with independent-particle optics (40 atoms, 90 k-points, 1 k-point for the optics, 70 empty bands, spin-polarised): 81 s on 16 vCPUs (AMD EPYC).", "Together these used 2.2 vCPU-hours."]}}